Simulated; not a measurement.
{"formula": "Ti2RuAl", "space_group": "P4/mmm", "property": "electric field gradients and quadrupole couplings", "method": {"name": "r²SCAN", "program": "dft", "known_error": "In our tests on 74 crystals, none a known magnet or with a U, 83 quadrupole couplings lay typically 10% from the measured ones, but small ones can be far off, and in four salts with nearly degenerate d orbitals Fe's Mössbauer splittings were mostly 1.6 to 3 times too large."}, "notes": ["The gradients are for atoms at rest. Vzz is the tensor's principal value of largest size. A coupling is the size of eQVzz/h, for the isotope's tabulated quadrupole moment Q (Stone, IAEA, INDC(NDS)-0833, 2021).", "The gradients are those of the magnetic state, whose order, uneven filling of the orbitals or slight distortion can give a site a gradient or an asymmetry that the structure's symmetry forbids. Where it makes a site's atoms differ, the largest is given. An NQR line leaves out the hyperfine field of that order, which would split it."], "caution": "Some of these results are doubtful; see the notes after them.", "structure": {"cell": {"a": 3.14, "c": 6.144}, "sites": [["Ti", "2g", 0, 0, 0.2375], ["Ru", "1c", 0.5, 0.5, 0], ["Al", "1d", 0.5, 0.5, 0.5]], "relaxed_in": "r²SCAN", "starting_structure": "a calculated one from the Alexandria database"}, "values": {"sites": {"Ti": {"Vzz_1e21_V_per_m2": -1.64, "asymmetry": 0.0, "isotope": "49Ti", "quadrupole_coupling_size_MHz": 9.82, "highest_NQR_line_MHz": 2.1}, "Ru": {"Vzz_1e21_V_per_m2": -1.49, "asymmetry": 0.0, "isotope": "101Ru", "quadrupole_coupling_size_MHz": 16.6, "highest_NQR_line_MHz": 4.98}, "Al": {"Vzz_1e21_V_per_m2": -0.18, "asymmetry": 0.0, "Vzz_axis": "along c (towards a neighbouring Ru)", "isotope": "27Al", "quadrupole_coupling_size_MHz": 0.631, "highest_NQR_line_MHz": 0.189}}}, "ground_state": {"method": "r²SCAN", "program": "dft", "energy_above_hull_meV_per_atom": 92, "magnetic_order": "antiferromagnetic", "kind_of_order_is_decided_in_this_method": false}, "notes_on_the_results": {"notes": ["By Löwdin's projections, Al's p orbital along the axis of Vzz holds 0.93 electrons, and the two across it 0.85 each on average. These counts move charge from anions to cations, so they compare only between sites with like neighbours, and to about 0.03 electron. In our tests an imbalance of under 0.2 electron followed the gradient poorly.", "At Ti and Ru, a coarser mesh of k-points may change the gradient by up to a quarter, or by 0.04 × 10²¹ V/m² where it is small.", "The remaining notes are on the crystal's structure and ground state.", "The magnetic order is undecided, since the lowest states are too close to rank with confidence. Only some starts reach its moments, and DFT often gives such a metal moments that the real one lacks, so this one's may not be real."]}, "run_times": {"this_property": ["r²SCAN single point with electric field gradients, 2 runs (8 atoms, spin-polarised): 31 s (1,536 k-points) and 45 s (3,380 k-points) on 16 vCPUs (Intel Xeon).", "r²SCAN single point (8 atoms, 1,734 k-points, spin-polarised): 18 s on 16 vCPUs (Intel Xeon).", "Together these used 25 vCPU-minutes."]}}